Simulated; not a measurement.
{"formula": "La8RuIn3", "space_group": "P6_3mc", "property": "relaxed structure and formation energy", "method": {"name": "r²SCAN", "program": "dft", "known_error": "On alloys and other crystals with few anions or none in our tests, it missed measured formation enthalpies by 0.05 eV per atom and volumes by 1.5% on average. Its competing phases and elements may have used any of our builds. Put on one zero, their energies agreed within 0.13 meV per atom in nine of ten, but about one magnetic run in fifty ended in another state."}, "notes": ["A learned potential took the relaxation's first steps, and DFT finished it. No distortion of lower symmetry was looked for, except any that an order of spins or orbitals brings, so the crystal may be unstable against one.", "The hull is built from a list of measured and predicted phases of these elements, in the same method. Most of those were relaxed by a learned potential and then loosely by DFT, which in a few left the potential's cell as it was.", "In our tests the cohesive energies of 22 transition metals missed by 0.4 eV per atom on average, and a compound carries its elements' errors in proportion.", "The states at the Fermi level are averaged over about 0.1 eV.", "A label such as La1 counts that element's sites, in the structure's order.", "The formation energy is relative to double hcp La, hcp Ru and tetragonal In.", "Our list of phases has no other structure of this formula, so none was compared."], "values": {"formation_energy_eV_per_atom": -0.482, "energy_above_hull_meV_per_atom": 0, "cohesive_energy_eV_per_atom": 4.23, "band_gap_eV": 0.0, "states_at_fermi_level_per_eV_per_atom": 0.55, "unenhanced_sommerfeld_coefficient_mJ_per_K2_per_mol_of_atoms": 1.3, "density_g_per_cm3": 6.74, "volume_Å3_per_atom": 31.98, "magnetic_order": "none", "dimensions_of_bonding": 3, "is_polar": true, "nearest_neighbours_Å": {"La–Ru": 2.78, "La–In": 3.26, "La–La": 3.45}, "neighbours": {"La1": "8 La (2 at 3.61, 3 at 3.69 and 3 at 3.93 Å) and 6 In (3 at 3.61 and 3 at 3.64 Å)", "La2": "1 Ru at 2.78 Å, 3 In at 3.42 Å and 9 La (3 at 3.80, 3 at 3.82 and 3 at 4.01 Å)", "La3": "1 Ru at 3.09 Å, 4 In (2 at 3.26, 1 at 3.39 and 1 at 3.83 Å) and 7 La at 3.45 to 3.93 Å [distorted anticuboctahedron]", "La4": "1 Ru at 2.90 Å, 8 La at 3.45 to 4.01 Å and 4 In (2 at 3.45 and 2 at 4.06 Å)", "Ru": "7 La (1 at 2.78, 3 at 2.90 and 3 at 3.09 Å)", "In": "11 La at 3.26 to 4.06 Å"}, "lowest_mixture_of_other_formulas": [{"formula": "La3RuIn", "space_group": "P6_3/mmc", "share_of_atoms": 0.417, "formation_energy_eV_per_atom": -0.502, "structure_is_from": "OQMD"}, {"formula": "La3In", "space_group": "P6_3/mmc", "share_of_atoms": 0.417, "formation_energy_eV_per_atom": -0.392, "structure_is_by_analogy": true}, {"formula": "La5In3", "space_group": "I4/mcm", "share_of_atoms": 0.167, "formation_energy_eV_per_atom": -0.547, "structure_is_by_analogy": true}], "energy_above_that_mixture_meV_per_atom": -18}, "structure": {"cell": {"a": 11.081, "c": 7.218}, "sites": [["La", "2a", 0, 0, 0], ["La", "2b", "1/3", "2/3", 0.1043], ["La", "6c", 0.1745, 0.8255, 0.7846], ["La", "6c", 0.4612, 0.5388, 0.5058], ["Ru", "2b", "1/3", "2/3", 0.7192], ["In", "6c", 0.164, 0.836, 0.2541]], "relaxed_in": "r²SCAN", "before_relaxation": {"source": "a guess, made by putting other elements into another crystal's structure, and relaxing or resizing it with learned potentials", "space_group": "P6_3mc", "cell": {"a": 11.027, "c": 7.141}, "sites": [["La", "2a", 0, 0, 0], ["La", "2b", "1/3", "2/3", 0.0982], ["La", "6c", 0.1709, 0.8291, 0.781], ["La", "6c", 0.4611, 0.5389, 0.5116], ["Ru", "2b", "1/3", "2/3", 0.735], ["In", "6c", 0.1671, 0.8329, 0.257]]}}, "notes_on_the_results": {"notes": ["The La₃In in the mixture lies 6 meV per atom below a measured form, which is in space group Pm-3m (COD 1538828).", "The relaxed crystal is itself among the listed phases, one built by analogy with a form of Y₈CoIn₃.", "No lower state came from starting with parallel spins."]}, "run_times": {"relaxation_and_ground_state": ["The learned potential PET-MAD, first guess at the structure, which DFT may not use (24 atoms): 9 s on 4 vCPUs (AMD EPYC).", "r²SCAN single point, 2 runs (24 atoms): 73 s (80 k-points, light settings) and 83 s (16 k-points, spin-polarised) on 4 vCPUs (Intel Xeon).", "r²SCAN single point, 3 runs (24 atoms): from 38 s (175 k-points) to 69 s (80 k-points, spin-polarised, light settings) on 16 vCPUs (Intel Xeon), summing to 2.7 min.", "r²SCAN relaxation (24 atoms, 96 k-points, 8 steps): 78 s on 16 vCPUs (Intel Xeon).", "r²SCAN single point with band energies (24 atoms, 96 k-points, bands at 47 k-points): 63 s on 16 vCPUs (Intel Xeon).", "Together these used 91 vCPU-minutes."]}}